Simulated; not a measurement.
{"formula": "TiCuGeAs", "space_group": "P4/nmm", "property": "Bader charges", "method": {"name": "r²SCAN, with Bader's analysis of the density", "program": "our DFT code", "known_error": "In our tests on over 100 crystals, our DFT code's and VASP's mean charges of an element differed by 0.01 e in the median, and by about 0.3 e at most, in perchlorates, where our DFT code's match a calculation with all the electrons."}, "notes": ["A Bader charge is not an oxidation state: in a salt it's usually smaller, and in an alloy it also counts how the atoms share the space.", "Our own script averages the atoms' charges, and gives any maximum of the density on a bond between two like atoms of a non-metal or metalloid to those atoms.", "Electrons between the atoms, as in an electride, count as an atom's unless the density has a maximum there."], "values": {"mean_charges_e": {"Ti": 1.42, "Cu": 0.11, "Ge": -0.51, "As": -1.01}, "mean_basin_volumes_Å3": {"Ti": 10.5, "Cu": 12.0, "Ge": 17.8, "As": 20.3}}, "structure": {"origin_choice": 2, "cell": {"a": 3.605, "c": 9.329}, "sites": [["Ti", "2c", 0.25, 0.25, 0.2786], ["Cu", "2a", 0.75, 0.25, 0], ["Ge", "2b", 0.75, 0.25, 0.5], ["As", "2c", 0.25, 0.25, 0.815]], "relaxed_in": "r²SCAN", "starting_structure": "a calculated one from the Materials Project"}, "ground_state": {"method": "r²SCAN", "program": "our DFT code", "energy_above_hull_meV_per_atom": 72, "magnetic_order": "none"}, "run_times": {"this_property": ["Our DFT code, r²SCAN single point with Bader charges (8 atoms, 726 k-points): 20 s on 4 vCPUs (AMD EPYC)."]}}